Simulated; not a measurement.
{"formula": "Na2LiAlH6", "space_group": "Fm-3m", "property": "Seebeck coefficient against doping and temperature", "of": {"carriers": "electrons"}, "method": {"name": "Boltzmann equation at a constant relaxation time, on r²SCAN's bands with spin–orbit coupling", "program": "The DFT code and BoltzTraP2 26.3.1", "known_error": "In our only tests with gaps over 1 eV in r²SCAN, on three oxides and TiCoSb, whose gaps reach 2.2 eV, it fell short of all 14 measured coefficients, typically by a third."}, "notes": ["BoltzTraP2 interpolated the bands from 146 k-points that symmetry leaves distinct, and misses further points near the edges by about 1 meV.", "Each mass is that of one parabolic band with as many electrons and the same conductivity or Seebeck coefficient.", "While one sign of carrier conducts, the coefficient depends on how the relaxation time changes with energy, and not on its length. The second set of values has scattering in proportion to the density of states, which in doped crystals missed measurements by more, nearly always falling short, and sometimes had the wrong sign.", "Doping only moves the Fermi level in the static crystal's bands, which is crude at 10²¹ per cm³. Phonon drag and polarons are left out, and whether the crystal can be so doped or so heated isn't calculated.", "The remaining notes are on the crystal's structure and ground state.", "The gap in r²SCAN is typically 20 to 30% too narrow, by our tests."], "caution": "Some of these results are doubtful; see the notes after them.", "structure": {"cell": {"a": 7.29}, "sites": [["Na", "8c", 0.25, 0.25, 0.25], ["Li", "4a", 0, 0, 0], ["Al", "4b", 0.5, 0.5, 0.5], ["H", "24e", 0.2617, 0, 0]], "relaxed_in": "r²SCAN", "starting_structure": "a calculated one from the Materials Project"}, "values": {"net_doping_per_cm3": [1e+18, 1e+19, 1e+20, 1e+21], "seebeck_coefficient_microvolt_per_K": {"300 K": [-546, -353, -182, -68], "600 K": [-670, -473, -282, -123], "900 K": [-734, -536, -340, -162]}, "seebeck_coefficient_with_scattering_by_density_of_states_microvolt_per_K": {"300 K": [-408, -224, -102, -33], "600 K": [-560, -364, -189, -74], "900 K": [-642, -445, -256, -111]}, "conductivity_over_relaxation_time_1e18_per_ohm_m_s": {"300 K": [0.055, 0.56, 5.6, 54], "600 K": [0.055, 0.55, 5.5, 52], "900 K": [0.053, 0.53, 5.3, 51]}, "fermi_level_above_the_conduction_band_bottom_eV": {"300 K": [-0.08, -0.01, 0.06, 0.21], "600 K": [-0.24, -0.12, 0.01, 0.2], "900 K": [-0.42, -0.25, -0.06, 0.17]}, "conductivity_mass_in_electron_masses": {"300 K": [0.51, 0.51, 0.5, 0.53], "600 K": [0.51, 0.51, 0.51, 0.54], "900 K": [0.53, 0.53, 0.53, 0.55]}, "seebeck_mass_in_electron_masses": {"300 K": [1.5, 1.6, 1.8, 2.3], "600 K": [2.0, 2.0, 2.0, 2.3], "900 K": [2.1, 2.1, 2.2, 2.3]}, "highest_power_factor_over_relaxation_time_1e10_W_per_m_K2_s": {"300 K": 25, "600 K": 79, "900 K": 130}, "doping_at_that_power_factor_per_cm3": {"300 K": 7e+20, "600 K": 1e+21, "900 K": 1e+21}, "seebeck_coefficient_at_that_power_factor_microvolt_per_K": {"300 K": -79, "600 K": -123, "900 K": -162}, "with_a_coefficient_of_at_least_100_microvolt_per_K": {"highest_power_factor_over_relaxation_time_1e10_W_per_m_K2_s": {"300 K": 24}, "doping_at_that_power_factor_per_cm3": {"300 K": 4e+20}, "seebeck_coefficient_at_that_power_factor_microvolt_per_K": {"300 K": -101}}, "gap_of_these_bands_eV": 3.37}, "ground_state": {"method": "r²SCAN", "program": "dft", "energy_above_hull_meV_per_atom": 0, "magnetic_order": "none"}, "notes_on_the_results": {"notes": ["The bands have a gap of 3.37 eV, against a gap of 3.37 eV without spin–orbit coupling.", "Within 0.3 eV of their bottom, the conduction bands have minima at Γ (one valley), at L (4 valleys, 0.04 eV higher) and at X (3 valleys, 0.13 eV higher). Valleys with a barrier of under 15 meV between them count as one.", "The highest power factor is sought among the dopings of 10¹⁷ to 10²¹ per cm³ that give the coefficient the carriers' own sign, and leave the Fermi level within 0.5 eV of the gap. At 600 and 900 K it is still rising at one of those limits. At 300 K its coefficient is under 100 μV/K in size, so the carriers' own conduction of heat would leave a poor thermoelectric."]}, "run_times": {"this_property": ["r²SCAN+SOC single point with band energies (10 atoms, 5×5×5 k-mesh, bands at 20 k-points): 7 s on 4 vCPUs (AMD EPYC).", "r²SCAN+SOC single point with band energies, 2 runs (10 atoms, 5×5×5 k-mesh): 5 s (bands at 73 k-points) and 7 s (bands at 89 k-points) on 16 vCPUs (AMD EPYC).", "BoltzTraP2, band interpolation and Boltzmann transport (10 atoms, 4 bands, 146 irreducible k-points): 5 s on 4 vCPUs (AMD EPYC).", "BoltzTraP2, band interpolation and search for valleys (10 atoms, 4 bands, 146 irreducible k-points): 3 s on 4 vCPUs (AMD EPYC).", "Together these used 4.2 vCPU-minutes."]}}